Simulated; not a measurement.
{"formula": "Ti3NbSe8", "space_group": "R-3m", "property": "relaxed structure and formation energy", "method": {"name": "r²SCAN+rVV10", "program": "dft", "known_error": "On layered crystals in our tests, it missed measured formation enthalpies by 0.08 eV per atom and volumes by 1.9% on average. Its competing phases and elements may have used any of our builds. Put on one zero, their energies agreed within 0.13 meV per atom in nine of ten, but about one magnetic run in fifty ended in another state."}, "notes": ["A learned potential took the relaxation's first steps, and DFT finished it. No distortion of lower symmetry was looked for, except any that an order of spins or orbitals brings, so the crystal may be unstable against one.", "The hull is built from a list of measured and predicted phases of these elements, in the same method. Most of those were relaxed by a learned potential and then loosely by DFT, which in a few left the potential's cell as it was.", "In our tests the cohesive energies of 22 transition metals missed by 0.4 eV per atom on average, and a compound carries its elements' errors in proportion.", "The states at the Fermi level are averaged over about 0.1 eV.", "A label such as Se1 counts that element's sites, in the structure's order.", "The formation energy is relative to ω-Ti (lower in r²SCAN+rVV10 than its usual form), bcc Nb and trigonal Se."], "structure": {"cell": {"a": 7.047, "c": 18.947}, "sites": [["Ti", "9d", 0.5, 0, 0.5], ["Nb", "3b", 0, 0, 0.5], ["Se", "6c", 0, 0, 0.2477], ["Se", "18h", 0.1646, 0.8354, 0.084]], "relaxed_in": "r²SCAN+rVV10", "before_relaxation": {"source": "a calculated one from the Alexandria database", "space_group": "C2/m", "cell": {"a": 12.172, "b": 7.036, "c": 8.031, "beta": 120.97}, "sites": [["Ti", "2a", 0, 0, 0], ["Ti", "4e", 0.25, 0.25, 0], ["Nb", "2b", 0, 0.5, 0], ["Se", "4i", 0.2438, 0, 0.2272], ["Se", "4i", 0.2521, 0, 0.7679], ["Se", "8j", 0.0059, 0.2462, 0.7679]]}}, "values": {"formation_energy_eV_per_atom": -1.205, "energy_above_hull_meV_per_atom": 25, "cohesive_energy_eV_per_atom": 4.8, "band_gap_eV": 0.0, "states_at_fermi_level_per_eV_per_atom": 0.44, "unenhanced_sommerfeld_coefficient_mJ_per_K2_per_mol_of_atoms": 1.04, "density_g_per_cm3": 5.31, "volume_Å3_per_atom": 22.64, "magnetic_order": "none", "dimensions_of_bonding": 2, "is_polar": false, "nearest_neighbours_Å": {"Ti–Se": 2.55, "Nb–Se": 2.59}, "neighbours": {"Ti": "6 Se (2 at 2.55 and 4 at 2.56 Å) [TiSe₆ octahedron, angles 86 to 94°]", "Nb": "6 Se at 2.59 Å [NbSe₆ octahedron]", "Se1": "3 Ti at 2.55 Å", "Se2": "2 Ti at 2.56 Å and 1 Nb at 2.59 Å"}, "shortest_distances_of_other_pairs_Å": {"Ti–Ti": 3.52, "Ti–Nb": 3.52}, "lowest_mixture_of_other_formulas": [{"formula": "TiSe2", "space_group": "P-3m1", "share_of_atoms": 0.75, "formation_energy_eV_per_atom": -1.304, "structure_is_from": "the Materials Project"}, {"formula": "NbSe2", "space_group": "P6_3/mmc", "share_of_atoms": 0.25, "formation_energy_eV_per_atom": -1.009, "structure_is_from": "the Materials Project"}], "energy_above_that_mixture_meV_per_atom": 25}, "notes_on_the_results": {"notes": ["The crystal's relaxation began in space group C2/m with 12 atoms in the primitive cell, and ended within 0.03 Å of the higher symmetry of space group R-3m.", "Through its 6 Se, Ti shares edges with 4 Ti and 2 Nb. Through its 6 Se, Nb shares edges with 6 Ti.", "The strongest bonds, judged by their lengths, form layers, and the shortest contact between those is Se–Se at 3.76 Å.", "No other structure of this formula was found to lie lower.", "No lower state came from starting with parallel or opposed spins. The first, coarse run had moments, which died in the relaxation."]}, "run_times": {"relaxation_and_ground_state": ["The learned potential PET-MAD, first guess at the structure, which DFT may not use (12 atoms): 14 s on 4 vCPUs (AMD EPYC).", "r²SCAN+rVV10 single point (12 atoms, 36 k-points, spin-polarised): 19 s on 4 vCPUs (AMD EPYC).", "r²SCAN+rVV10 single point, 9 runs (light settings): from 5 s (12 atoms, 5×5×5 k-mesh) to 33 s (24 atoms, 64 k-points, spin-polarised) on 16 vCPUs, summing to 2.5 min.", "r²SCAN+rVV10 relaxation, 3 runs (12 atoms): from 25 s (336 k-points, 4 steps) to 38 s (144 k-points, spin-polarised, 7 steps) on 16 vCPUs (AMD EPYC), summing to 97 s.", "r²SCAN+rVV10 single point with band energies (12 atoms, 180 k-points, bands at 242 k-points): 25 s on 16 vCPUs (AMD EPYC).", "Together these used 75 vCPU-minutes."]}}